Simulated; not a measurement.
{"material": "amorphous SiO₂/largely crystalline HfO₂ with an oxide layer of 50% Gd and 50% Ti", "family": "dipole layers between amorphous silica and largely crystalline hafnia", "design": {"dopant": "Gd", "codopant": "Ti", "share": 50}, "added_cations_1e14_per_cm2": {"Gd": 3.63, "Ti": 3.63}, "method": "Learned potentials made this structure. NEP89 quenched the two films, and PET-MAD relaxed them, and then, with every mass set to 25 u, melted the middle of the stack at 5000 K, held it at 3200 K for 4.5 ps, cooled it to 1400 K in 9 ps and then to 100 K, and relaxed it. r²SCAN in VASP at 420 eV (PAW, Γ point, dipole correction) then relaxed it for up to 12 steps, towards 0.12 eV/Å. Atoms tagged 0 stayed where the potentials put them, and those tagged 2 moved as one body. A threshold shift is the vacuum step of a blank, which is the same stack with a layer of HfO₂, less this stack's. The learned potential is poor for open 4f shells, so it melted Y in place of Gd, and only the DFT relaxation tells the two apart. There Gd is trivalent, with its 4f electrons held in the core, so their levels are left out of the gap. Our DFT code has no PAW file of Eu, Gd or Yb with 4f in the core, so VASP calculated these cells. The undoped ones are our DFT code's.", "check_against_measurements": "This method missed its check: for six elements, differences between mean shifts were 0.32 V off, where 0.25 was allowed and predicting no change gives 0.44. That supports a large change's direction, and not its size. The other quantities are unchecked. Measured with Gd alone, in other stacks: about −0.35 V from a cap of unknown dose, though +0.11 V without the gate's silicon overlayer (Caraveo-Frescas et al., Applied Physics Letters, 2012). Measured with Ti alone, in other stacks: about +0.25 V for 1 nm of its oxide (Maeng et al., Applied Physics Letters 96, 082905, 2010).", "limits": "There is no silicon channel, gate metal or fixed charge, and the layer was put at the interface by hand. The potentials have no explicit long-range electrostatics. PET-MAD's energies favour large dipoles more than r²SCAN's do, so it probably exaggerates differences between layers. The slab's free faces can set its gap. The melt's height is fixed by an assumed volume for each oxide, which the added thickness mostly repeats.", "note": "This is one small glass. Its step scatters from glass to glass by 0.6 to 1.2 V, depending on the layer, so only the mean of many is a prediction. A state's shares are of its weight inside VASP's PAW spheres, and another division would give other shares.", "zero_of_the_shifts": "The blank only adds HfO₂ to HfO₂, which should shift nothing, yet its vacuum step lies 0.26 ± 0.05 V from that of the stack with no layer, for an unknown cause. So the zero of these shifts is unsure by about that much, and those from the blank were mostly more negative than the measured ones.", "threshold_shift_of_all_cells_V": {"mean": -0.309, "standard_error": 0.072, "cells": 126, "mean_from_the_stack_with_no_layer": -0.04}, "r2SCAN": {"vacuum_step_hafnia_less_silica_eV": -1.693, "slab_gap_eV": 3.004, "highest_filled_state_shares": {"Si": 0.0, "O": 0.92, "Hf": 0.06, "Ti": 0.02, "Gd": 0.0}, "lowest_empty_state_shares": {"Si": 0.0, "O": 0.08, "Hf": 0.03, "Ti": 0.88, "Gd": 0.01}, "threshold_shift_V": -0.148, "largest_force_left_eV_per_angstrom": 0.283, "dopants": {"Gd": {"effective_coordination_number": 6.0, "oxygen_bond_angstrom": 2.322, "share_of_its_oxygens_on_Si": 0.48, "share_of_its_oxygens_on_Hf": 0.48}, "Ti": {"effective_coordination_number": 4.24, "oxygen_bond_angstrom": 1.871, "share_of_its_oxygens_on_Si": 0.19, "share_of_its_oxygens_on_Hf": 0.62}}, "Si_O_Si_bridges": 42, "oxygens_on_one_Si": 12, "O_O_bonds": 0}, "structure_from_the_learned_potentials": {"cell_angstrom": [10.5, 10.5, 29.0], "elements": "Si O O O O Si Si O O O Si O Si O O Si Si O Si Si O O O O O O O Si O O Si O O O O O O O Si O Si Si O O Si O Si O O O O Si O O O O Si O O O Si O O Si O O Si O O Si Si Si O O O O Hf O O Hf Hf O O O O O Hf O O O O O Hf O O O Hf O O O O O O Hf O O Hf Hf Hf O O O O O Hf O O Hf Hf Hf O O Hf O O Hf O O O O Hf Hf O O Hf O Hf O Hf Hf O Hf Hf O O Ti O Ti O O Ti O Gd O O O O Gd O Gd Ti Gd O O O O", "tags": "1111101001001000110101010100110100111100100110101001001000011110010110111121112112111211121211222122111121221212211111122222212121221122221222221111111111111111111111", "positions_angstrom": [[7.238, 3.092, 12.638], [7.442, 7.028, 13.674], [3.007, 8.932, 10.244], [9.424, 10.408, 14.973], [7.189, 2.778, 11.013], [1.683, 9.349, 6.0], [9.146, 6.911, 9.701], [3.358, 4.165, 8.596], [4.925, 0.256, 5.757], [8.296, 8.137, 10.379], [9.61, 0.079, 6.184], [5.833, 0.377, 8.224], [3.554, 1.757, 11.526], [0.012, 7.313, 8.876], [5.95, 8.423, 5.428], [5.747, 9.278, 8.494], [8.211, 1.837, 10.091], [3.378, 3.006, 12.509], [7.364, 8.308, 6.272], [5.805, 0.514, 12.882], [2.105, 6.207, 7.843], [0.605, 3.869, 12.098], [8.967, 1.576, 6.006], [6.926, 2.722, 16.706], [4.511, 8.769, 7.549], [5.519, 8.654, 9.952], [7.072, 8.589, 7.855], [4.584, 9.181, 5.954], [9.681, 2.159, 10.724], [2.516, 0.575, 11.864], [1.116, 0.447, 8.305], [3.499, 2.029, 9.953], [8.209, 4.13, 6.696], [3.106, 8.949, 5.277], [2.227, 4.29, 18.0], [1.84, 0.095, 15.001], [7.959, 0.252, 10.44], [6.627, 9.646, 12.378], [8.014, 2.541, 6.928], [8.266, 6.064, 8.596], [4.064, 5.956, 15.663], [0.682, 6.831, 7.471], [0.907, 7.991, 6.393], [1.213, 8.9, 12.152], [7.998, 9.408, 11.362], [1.533, 2.036, 8.29], [10.065, 2.643, 12.21], [8.243, 2.182, 8.5], [1.559, 5.286, 10.282], [2.145, 10.183, 7.312], [6.48, 2.259, 6.52], [1.906, 9.805, 11.048], [10.131, 0.107, 7.742], [10.202, 5.732, 6.815], [8.798, 3.257, 13.002], [7.892, 6.78, 6.103], [8.597, 5.654, 7.047], [3.987, 2.076, 7.33], [8.492, 9.428, 5.864], [9.641, 5.962, 10.959], [0.559, 5.422, 11.528], [3.843, 6.464, 9.793], [0.244, 1.559, 13.167], [5.31, 1.259, 6.961], [0.48, 10.253, 5.306], [1.145, 6.082, 12.874], [3.064, 2.584, 8.528], [1.024, 10.416, 9.826], [4.408, 7.666, 12.119], [2.675, 5.5, 9.163], [4.181, 7.87, 10.553], [6.999, 5.618, 14.334], [7.806, 7.787, 19.898], [10.085, 7.697, 18.651], [2.079, 9.055, 21.91], [5.145, 7.958, 18.751], [3.262, 8.305, 17.831], [2.177, 7.528, 19.223], [9.077, 9.055, 21.908], [8.993, 9.438, 19.406], [2.074, 5.669, 19.555], [3.829, 8.729, 23.722], [2.701, 10.308, 17.703], [9.91, 7.703, 15.05], [0.401, 10.186, 20.044], [2.074, 1.082, 21.708], [8.783, 2.391, 19.768], [0.204, 5.146, 20.079], [3.961, 5.211, 20.04], [5.578, 3.803, 21.908], [5.634, 4.582, 18.033], [9.079, 3.807, 21.912], [5.754, 6.145, 19.476], [7.347, 5.069, 20.143], [3.828, 1.036, 23.662], [0.327, 6.288, 23.673], [3.83, 10.168, 22.192], [8.957, 3.921, 18.284], [7.328, 6.287, 23.668], [2.079, 3.806, 21.907], [4.107, 1.946, 16.313], [3.876, 2.119, 19.049], [3.842, 10.304, 20.11], [2.096, 0.819, 19.457], [0.331, 3.477, 23.721], [4.831, 10.442, 14.05], [5.578, 7.582, 23.298], [0.327, 10.17, 22.193], [5.57, 0.857, 19.543], [7.327, 3.477, 23.723], [6.901, 2.408, 19.69], [0.327, 8.73, 23.721], [9.076, 1.083, 21.711], [8.93, 0.898, 18.588], [3.655, 0.187, 15.819], [3.793, 6.411, 17.165], [4.545, 8.807, 16.154], [6.522, 8.5, 17.291], [4.02, 3.474, 17.55], [9.077, 7.583, 23.299], [9.079, 6.334, 21.714], [3.829, 6.286, 23.67], [5.577, 2.331, 23.298], [5.576, 1.082, 21.712], [0.328, 1.036, 23.664], [0.394, 3.511, 17.258], [7.326, 8.728, 23.722], [8.406, 9.164, 17.472], [5.576, 6.33, 21.714], [9.036, 9.233, 12.59], [9.078, 2.331, 23.297], [2.077, 7.584, 23.302], [1.621, 7.996, 16.477], [7.324, 6.439, 17.846], [0.328, 4.922, 22.199], [5.579, 9.053, 21.906], [3.829, 4.92, 22.197], [7.329, 1.036, 23.669], [8.906, 6.215, 19.479], [7.328, 4.919, 22.196], [2.077, 6.334, 21.717], [2.078, 2.332, 23.294], [7.329, 10.17, 22.195], [3.828, 3.478, 23.722], [0.795, 2.276, 18.848], [7.372, 4.32, 17.184], [7.063, 9.104, 15.31], [8.648, 8.833, 14.334], [0.102, 5.583, 16.987], [6.757, 1.723, 13.43], [10.498, 7.349, 16.858], [6.558, 4.458, 13.228], [2.337, 4.241, 13.844], [5.033, 1.089, 11.631], [3.797, 4.376, 15.57], [6.038, 10.459, 17.747], [5.632, 6.219, 15.165], [7.992, 0.785, 16.55], [7.257, 10.268, 20.165], [1.444, 7.974, 13.989], [0.391, 1.262, 14.943], [5.395, 8.165, 13.895], [7.882, 4.979, 15.512], [1.293, 3.033, 15.392], [9.814, 2.028, 16.311], [3.199, 6.651, 14.489]]}, "structure_after_r2SCAN": {"cell_angstrom": [10.5, 10.5, 29.0], "elements": "Si O O O O Si Si O O O Si O Si O O Si Si O Si Si O O O O O O O Si O O Si O O O O O O O Si O Si Si O O Si O Si O O O O Si O O O O Si O O O Si O O Si O O Si O O Si Si Si O O O O Hf O O Hf Hf O O O O O Hf O O O O O Hf O O O Hf O O O O O O Hf O O Hf Hf Hf O O O O O Hf O O Hf Hf Hf O O Hf O O Hf O O O O Hf Hf O O Hf O Hf O Hf Hf O Hf Hf O O Ti O Ti O O Ti O Gd O O O O Gd O Gd Ti Gd O O O O", "tags": "1111101001001000110101010100110100111100100110101001001000011110010110111121112112111211121211222122111121221212211111122222212121221122221222221111111111111111111111", "positions_angstrom": [[7.302, 2.856, 12.614], [7.764, 6.652, 13.52], [2.965, 8.921, 10.063], [9.927, 9.985, 14.792], [7.238, 2.67, 10.982], [1.683, 9.349, 6.0], [9.199, 6.823, 9.713], [3.358, 4.165, 8.596], [4.925, 0.256, 5.757], [8.306, 8.032, 10.308], [9.61, 0.079, 6.184], [5.833, 0.377, 8.224], [3.702, 1.569, 11.43], [0.012, 7.313, 8.876], [5.95, 8.423, 5.428], [5.747, 9.278, 8.494], [8.29, 1.786, 10.057], [3.658, 2.824, 12.409], [7.364, 8.308, 6.272], [5.921, 0.232, 12.713], [2.105, 6.207, 7.843], [0.637, 3.799, 12.18], [8.967, 1.576, 6.006], [7.368, 2.216, 16.398], [4.511, 8.769, 7.549], [5.494, 8.604, 9.938], [7.072, 8.589, 7.855], [4.584, 9.181, 5.954], [9.764, 2.144, 10.655], [2.621, 0.443, 11.811], [1.116, 0.447, 8.305], [3.556, 1.942, 9.893], [8.209, 4.13, 6.696], [3.106, 8.949, 5.277], [2.831, 3.606, 17.765], [2.214, -0.324, 14.744], [8.08, 0.189, 10.367], [6.769, 9.408, 12.205], [8.014, 2.541, 6.928], [8.266, 6.064, 8.596], [4.526, 5.596, 15.671], [0.682, 6.831, 7.471], [0.907, 7.991, 6.393], [1.241, 8.771, 12.04], [8.136, 9.324, 11.242], [1.533, 2.036, 8.29], [10.166, 2.51, 12.172], [8.243, 2.182, 8.5], [1.513, 5.095, 10.17], [2.145, 10.183, 7.312], [6.48, 2.259, 6.52], [1.899, 9.743, 10.978], [10.131, 0.107, 7.742], [10.202, 5.732, 6.815], [8.861, 2.967, 12.994], [7.892, 6.78, 6.103], [8.597, 5.654, 7.047], [3.987, 2.076, 7.33], [8.492, 9.428, 5.864], [9.748, 5.928, 10.999], [0.675, 5.311, 11.517], [3.801, 6.435, 9.878], [0.394, 1.364, 13.007], [5.31, 1.259, 6.961], [0.48, 10.253, 5.306], [1.553, 5.948, 12.704], [3.064, 2.584, 8.528], [0.988, 10.431, 9.828], [4.196, 7.804, 12.145], [2.675, 5.5, 9.163], [4.119, 7.899, 10.529], [7.349, 5.294, 14.283], [8.403, 7.07, 19.614], [10.726, 7.037, 18.424], [2.753, 8.354, 21.533], [5.817, 7.339, 18.394], [3.906, 8.005, 17.86], [2.785, 7.142, 19.119], [9.752, 8.354, 21.532], [9.623, 8.715, 19.079], [2.785, 5.234, 19.132], [4.504, 8.028, 23.346], [3.103, 9.893, 17.479], [10.454, 7.312, 14.702], [1.045, 9.585, 19.725], [2.749, 0.381, 21.332], [9.576, 1.653, 19.406], [0.943, 4.548, 19.69], [4.605, 4.642, 19.696], [6.252, 3.102, 21.532], [6.214, 4.12, 17.733], [9.753, 3.106, 21.535], [6.476, 5.594, 19.207], [7.995, 4.396, 19.803], [4.502, 0.335, 23.286], [1.002, 5.587, 23.296], [4.504, 9.467, 21.815], [9.575, 3.381, 18.023], [8.003, 5.586, 23.291], [2.754, 3.106, 21.53], [4.603, 1.442, 16.075], [4.531, 1.507, 18.833], [4.452, 9.54, 19.653], [2.657, 0.348, 19.2], [1.005, 2.776, 23.345], [5.047, 10.05, 13.879], [6.252, 6.881, 22.922], [1.002, 9.469, 21.816], [6.254, 0.249, 19.229], [8.001, 2.776, 23.347], [7.648, 1.701, 19.235], [1.002, 8.029, 23.345], [9.75, 0.382, 21.335], [9.605, 0.13, 18.25], [3.98, -0.268, 15.634], [4.034, 5.985, 17.154], [4.9, 8.392, 15.966], [7.134, 7.841, 16.931], [4.656, 2.915, 17.329], [9.752, 6.882, 22.922], [9.754, 5.633, 21.338], [4.504, 5.586, 23.294], [6.252, 1.63, 22.921], [6.25, 0.381, 21.335], [1.002, 0.336, 23.288], [0.981, 3.081, 17.036], [8.001, 8.027, 23.346], [9.039, 8.384, 17.122], [6.25, 5.629, 21.338], [9.209, 9.144, 12.421], [9.753, 1.63, 22.921], [2.752, 6.883, 22.926], [2.071, 7.64, 16.342], [8.0, 5.813, 17.575], [1.003, 4.221, 21.823], [6.254, 8.352, 21.53], [4.504, 4.219, 21.82], [8.003, 0.335, 23.292], [9.595, 5.508, 19.164], [8.003, 4.218, 21.82], [2.751, 5.633, 21.341], [2.753, 1.631, 22.918], [8.004, 9.469, 21.818], [4.502, 2.777, 23.346], [1.222, 1.731, 18.709], [7.947, 3.782, 16.941], [7.521, 8.758, 15.059], [9.129, 8.467, 14.105], [0.747, 5.079, 16.621], [6.814, 1.451, 13.304], [10.99, 6.907, 16.53], [6.642, 4.209, 13.258], [2.695, 4.064, 13.789], [5.13, 0.794, 11.463], [4.356, 4.008, 15.483], [6.666, 9.789, 17.498], [6.154, 6.015, 15.349], [8.463, 0.27, 16.343], [7.904, 9.576, 19.819], [2.086, 7.82, 13.736], [0.808, 0.92, 14.715], [5.708, 7.818, 13.751], [8.353, 4.552, 15.278], [1.806, 2.588, 15.198], [10.301, 1.623, 16.129], [3.767, 6.254, 14.395]]}, "run_times": ["melt and quench of 2 cells with the learned potential PET-MAD, 64 runs (166 atoms): 3,699 to 5,642 s each on 4 vCPUs (AMD EPYC).", "r²SCAN relaxation in VASP, 128 runs (166 atoms): 1,316 to 18,866 s each on 16 vCPUs (AMD EPYC, Intel Xeon).", "HSE06 single point in VASP, 4 runs (166 atoms): 1,279 to 2,992 s each on 16 vCPUs (AMD EPYC, Intel Xeon)."]}